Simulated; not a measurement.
{"material": "P4₂/mnm Ti₂N(110) on Cmcm ZrGe₂(001)", "family": "joints between two conductors", "design": {"substrate": "ZrGe2", "film": "Ti2N", "fit": 1}, "method": "One abrupt interface between two stoichiometric slabs in vacuum, at 0 K, with the film strained to the substrate. Indices are on the axes of each space group's standard setting. Each crystal was relaxed beforehand in r²SCAN+rVV10 in VASP. The learned potential PET-MAD ranked its faces and endings, and with D3 chose the arrangement, and but for magnetic metals and some other magnets set the film's thinning and inner displacements and each slab's far face, which DFT holds as they are. r²SCAN+rVV10 in our DFT code (PAW, 480 eV, dipole correction) relaxed up to 6 Å on each side of the interface, and the same atoms of each slab alone, for up to three pairs of endings. The values are those of the pair with the highest work of separation less the cost of its two cuts, which is the potential's less what the bare slabs gain in DFT.", "check_against_measurements": {"summary": "The works were compared with published values for 30 pairs. The 6 pairs of solid elements, whose values rest on estimated surface energies, were 0.27 J/m² off (root mean square), but the 24 of a metal on a carbide, nitride or boride, mostly measured as liquid drops and then raised by 28% (the median by which the solid metals' calculated surface energies exceed their liquids' measured surface tensions), were 1.3 J/m² too high on average, and their differences hardly beat predicting none (1.15 against 1.26 J/m²). The work functions of 41 faces, nearly all of elements, were 0.31 eV off, and 0.11 eV too low on average. Works between other compounds, and the distance, are unchecked. About a fifth of the library was added after this comparison: most of its magnets, ordered alloys and semimetals, every crystal of over 24 atoms, and those with Pr, Nd or a noble gas.", "properties": {"work of separation": {"bar": "missed, with an error in a change of 1.18 J/m², against a bar of 0.45 and 1.44 for predicting no change", "least_change_taken_as_resolved": "1.45 J/m²"}, "contact potential": {"bar": "missed, with an error in a change of 0.41 eV, against a bar of 0.30 and 0.82 for predicting no change", "least_change_taken_as_resolved": "0.45 eV"}}}, "warnings": ["Nothing tests how far the two crystals would react in time, or whether this interface could be grown. Other faces, endings or oxygen contents can give very different values."], "substrate": {"formula": "ZrGe2", "space_group": "Cmcm", "lattice_lengths_A": [3.81, 15.131, 3.762], "face": "(001)", "cells_in_the_ending": 1, "outer_planes_before_relaxing": "ZrGe₂, ZrGe₂ at 1.9 Å", "on_the_relaxed_bare_face": "each element's outermost atom lies at a depth of 0.0 Å for Ge and 0.2 Å for Zr", "bare_work_function_eV": 4.31}, "film": {"formula": "Ti2N", "space_group": "P4_2/mnm", "lattice_lengths_A": [4.933, 4.933, 3.024], "face": "(110)", "cells_in_the_ending": 1, "outer_planes_before_relaxing": "Ti, Ti at 0.7 Å, Ti₂N₂ at 2.1 Å", "on_the_relaxed_bare_face": "each element's outermost atom lies at a depth of 0.0 Å for Ti and 1.8 Å for N", "note": "The lattice lengths are the unstrained crystal's, and the bare levels the strained film's.", "bare_work_function_eV": 3.33}, "fit": "4 cells of Ti₂N(110) on 3 of ZrGe₂(001), with [1-1-1] along [1-10], in 86.5 Å² and 159 atoms; the film is strained by +2.6% and −0.2% in the plane and −0.4% along its normal", "values": {"work_of_separation_J_per_m2": 3.66, "shortest_distance_across_A": 2.45, "contact_potential_eV": -0.98}, "standard_errors": {}, "definitions": {"work_of_separation_J_per_m2": "The energy to part the interface into two relaxed slabs, with the film still strained.", "shortest_distance_across_A": "The shortest distance between an atom of the substrate and one of the film.", "contact_potential_eV": "The film's work function less the substrate's, on the bare faces that join."}, "search": ["the learned potential PET-MAD, with D3's dispersion, relaxed 30 placings of 3 pairs of endings, and has a work of separation of 4.09 J/m² for this one", "ZrGe₂ ends, before relaxing and in one cell of its face, in ZrGe₂, ZrGe₂ at 1.9 Å", "Ti₂N ends, before relaxing and in one cell of its face, in Ti, Ti at 0.7 Å, Ti₂N₂ at 2.1 Å"], "other_endings": ["in the same DFT with Ti₂N ending in Ti, Ti₂N₂ at 1.4 Å, Ti at 2.8 Å, which ranks 0.79 J/m² behind: contact potential −0.63 eV and work of separation 2.74 J/m², with a bare work function of 3.67 eV for Ti₂N and Ti–Ge nearest across (its joined cell's furthest atom, of Ge, moved 0.51 Å)"], "bonding": "shortest distance across 2.45 Å (Ti–Ge, the film's atom first); contacts within 1.17 times their covalent radii and 0.7 Å of both atoms' shortest: Ti–Ge 27.8 per nm² at 2.45–3.25 Å, Ti–Zr 9.3 per nm² at 2.75–3.19 Å", "structure": {"cell_A": [[-1.905, 7.565, 0.0], [-11.43, 0.0, 0.0], [0.0, 0.0, 40.32]], "symbols": "Zr Ge Ge Zr Ge Ge Zr Ge Ge Zr Ge Ge Zr Ge Ge Zr Ge Ge Zr Ge Ge Zr Ge Ge Zr Ge Ge Zr Ge Ge Zr Ge Ge Zr Ge Ge Zr Ge Ge Zr Ge Ge Zr Ge Ge Zr Ge Ge Zr Ge Ge Zr Ge Ge Zr Ge Ge Zr Ge Ge Zr Ge Ge Ti Ti N N Ti Ti Ti Ti N N Ti Ti Ti Ti N N Ti Ti Ti Ti N N Ti Ti Ti Ti N N Ti Ti Ti Ti N N Ti Ti Ti Ti N N Ti Ti Ti Ti N N Ti Ti Ti Ti N N Ti Ti Ti Ti N N Ti Ti Ti Ti N N Ti Ti Ti Ti N N Ti Ti Ti Ti N N Ti Ti Ti Ti N N Ti Ti Ti Ti N N Ti Ti Ti Ti N N Ti Ti", "substrate_atoms": 63, "positions_from_the_learned_potential_A": [[-3.81, 1.55, 7.7], [-3.8, 7.04, 7.43], [-5.71, 3.73, 7.58], [-5.71, 6.0, 9.38], [-5.71, 0.86, 9.52], [-3.81, 3.8, 9.35], [-3.81, 1.63, 11.38], [-3.81, 6.66, 11.33], [-5.71, 3.8, 11.33], [-5.72, 5.97, 13.22], [-5.72, 0.87, 13.22], [-3.81, 3.79, 13.22], [-3.76, 1.65, 15.06], [-3.76, 6.73, 15.13], [-5.73, 3.81, 15.12], [-5.67, 6.02, 16.94], [-5.71, 0.97, 16.75], [-3.82, 3.88, 17.0], [-4.02, 1.73, 18.66], [-3.96, 7.1, 19.23], [-5.83, 3.88, 18.82], [-11.43, 1.55, 7.7], [-11.42, 7.04, 7.43], [-1.9, 3.73, 7.58], [-1.9, 6.0, 9.38], [-1.9, 0.86, 9.52], [-11.43, 3.8, 9.35], [-11.43, 1.63, 11.38], [-11.43, 6.66, 11.33], [-1.9, 3.8, 11.33], [-1.9, 5.97, 13.22], [-1.9, 0.87, 13.22], [-11.43, 3.79, 13.22], [-11.43, 1.6, 15.1], [-11.47, 6.62, 15.11], [-1.83, 3.82, 15.23], [-1.91, 5.99, 17.19], [-1.9, 0.9, 17.03], [-11.42, 3.77, 17.13], [-11.26, 1.47, 18.77], [-11.3, 6.79, 19.3], [-2.37, 4.06, 19.42], [-7.62, 1.55, 7.7], [-7.61, 7.04, 7.43], [-9.52, 3.73, 7.58], [-9.52, 6.0, 9.38], [-9.52, 0.86, 9.52], [-7.62, 3.8, 9.35], [-7.62, 1.63, 11.38], [-7.62, 6.66, 11.33], [-9.52, 3.8, 11.33], [-9.52, 5.97, 13.22], [-9.52, 0.87, 13.22], [-7.62, 3.79, 13.22], [-7.66, 1.62, 15.03], [-7.63, 6.64, 15.07], [-9.59, 3.77, 15.16], [-9.58, 5.92, 16.98], [-9.48, 0.73, 16.94], [-7.66, 3.78, 16.99], [-7.52, 1.42, 18.63], [-7.62, 6.88, 18.6], [-9.05, 3.45, 19.6], [-11.39, 6.56, 32.68], [-8.83, 3.17, 32.69], [-6.78, 2.97, 32.89], [-10.11, 4.87, 32.7], [-8.92, 5.81, 31.47], [-6.78, 2.98, 30.75], [-9.24, 3.71, 29.35], [-10.99, 6.02, 29.35], [-8.92, 5.82, 29.39], [-7.97, 2.03, 29.34], [-6.78, 2.98, 27.97], [-8.92, 5.82, 27.31], [-11.38, 6.56, 25.9], [-8.84, 3.19, 25.9], [-6.78, 2.98, 25.9], [-10.11, 4.87, 25.9], [-8.94, 5.83, 24.52], [-6.75, 2.95, 23.84], [-9.25, 3.74, 22.43], [-11.0, 6.03, 22.46], [-8.92, 5.82, 22.48], [-7.95, 2.03, 22.45], [-6.78, 3.0, 21.08], [-9.06, 6.01, 20.46], [-2.34, 4.67, 32.68], [-11.21, 1.28, 32.69], [-9.16, 1.08, 32.89], [-1.06, 2.97, 32.7], [-11.3, 3.92, 31.47], [-9.16, 1.08, 30.75], [-11.62, 1.82, 29.35], [-1.94, 4.13, 29.35], [-11.3, 3.92, 29.39], [-10.35, 0.14, 29.34], [-9.16, 1.09, 27.97], [-11.3, 3.93, 27.31], [-2.34, 4.66, 25.9], [-11.22, 1.3, 25.9], [-9.16, 1.09, 25.9], [-1.07, 2.98, 25.9], [-11.3, 3.93, 24.49], [-9.16, 1.1, 23.85], [-11.57, 1.84, 22.45], [-1.93, 4.11, 22.4], [-11.3, 3.94, 22.39], [-10.36, 0.12, 22.4], [-9.15, 1.13, 21.09], [-11.39, 4.18, 20.29], [-4.72, 2.78, 32.68], [-4.07, 6.95, 32.69], [-2.01, 6.76, 32.89], [-3.44, 1.08, 32.7], [-2.25, 2.03, 31.47], [-2.01, 6.76, 30.75], [-4.48, 7.5, 29.35], [-4.32, 2.24, 29.35], [-2.25, 2.03, 29.39], [-3.21, 5.82, 29.34], [-2.02, 6.76, 27.97], [-2.25, 2.03, 27.31], [-4.72, 2.77, 25.9], [-4.08, 6.97, 25.9], [-2.02, 6.76, 25.9], [-3.45, 1.09, 25.9], [-2.26, 2.06, 24.53], [-1.99, 6.72, 23.83], [-4.43, 7.44, 22.61], [-4.29, 2.15, 22.42], [-2.23, 2.0, 22.54], [-3.19, 5.78, 22.38], [-2.0, 6.71, 20.95], [-2.02, 1.8, 20.59], [-7.1, 0.89, 32.68], [-6.45, 5.06, 32.69], [-4.4, 4.86, 32.89], [-7.73, 6.76, 32.7], [-4.63, 0.14, 31.47], [-4.4, 4.87, 30.75], [-6.86, 5.61, 29.35], [-6.7, 0.35, 29.35], [-4.64, 0.14, 29.39], [-5.59, 3.92, 29.34], [-4.4, 4.87, 27.97], [-4.64, 0.14, 27.31], [-7.1, 0.88, 25.9], [-6.46, 5.08, 25.9], [-4.4, 4.87, 25.9], [-7.73, 6.77, 25.9], [-4.65, 0.16, 24.54], [-4.35, 4.8, 23.84], [-6.86, 5.57, 22.59], [-6.67, 0.35, 22.47], [-4.61, 0.09, 22.52], [-5.55, 3.88, 22.41], [-4.45, 4.86, 21.0], [-6.22, 7.19, 20.57]], "relaxed_positions_A": [[-3.81, 1.55, 7.7], [-3.8, 7.04, 7.43], [-5.71, 3.73, 7.58], [-5.71, 6.0, 9.38], [-5.71, 0.86, 9.52], [-3.81, 3.8, 9.35], [-3.81, 1.63, 11.38], [-3.81, 6.66, 11.33], [-5.71, 3.8, 11.33], [-5.72, 5.97, 13.22], [-5.72, 0.87, 13.22], [-3.81, 3.79, 13.22], [-3.76, 1.63, 15.07], [-3.77, 6.72, 15.13], [-5.73, 3.8, 15.15], [-5.68, 6.02, 16.97], [-5.71, 0.95, 16.78], [-3.81, 3.89, 17.03], [-4.02, 1.75, 18.68], [-3.95, 7.08, 19.19], [-5.84, 3.89, 18.87], [-11.43, 1.55, 7.7], [-11.42, 7.04, 7.43], [-1.9, 3.73, 7.58], [-1.9, 6.0, 9.38], [-1.9, 0.86, 9.52], [-11.43, 3.8, 9.35], [-11.43, 1.63, 11.38], [-11.43, 6.66, 11.33], [-1.9, 3.8, 11.33], [-1.9, 5.97, 13.22], [-1.9, 0.87, 13.22], [-11.43, 3.79, 13.22], [-11.43, 1.58, 15.11], [-11.47, 6.63, 15.13], [-1.85, 3.8, 15.23], [-1.91, 6.0, 17.19], [-1.89, 0.89, 17.02], [-11.43, 3.77, 17.17], [-11.26, 1.45, 18.8], [-11.3, 6.76, 19.34], [-2.39, 4.08, 19.48], [-7.62, 1.55, 7.7], [-7.61, 7.04, 7.43], [-9.52, 3.73, 7.58], [-9.52, 6.0, 9.38], [-9.52, 0.86, 9.52], [-7.62, 3.8, 9.35], [-7.62, 1.63, 11.38], [-7.62, 6.66, 11.33], [-9.52, 3.8, 11.33], [-9.52, 5.97, 13.22], [-9.52, 0.87, 13.22], [-7.62, 3.79, 13.22], [-7.64, 1.6, 15.04], [-7.62, 6.64, 15.09], [-9.58, 3.75, 15.18], [-9.57, 5.93, 17.0], [-9.49, 0.75, 16.96], [-7.67, 3.78, 17.05], [-7.51, 1.41, 18.67], [-7.62, 6.87, 18.63], [-9.05, 3.41, 19.7], [-11.39, 6.54, 32.73], [-8.83, 3.15, 32.74], [-6.78, 2.96, 32.94], [-10.11, 4.85, 32.75], [-8.92, 5.79, 31.52], [-6.78, 2.96, 30.8], [-9.24, 3.7, 29.4], [-10.99, 6.0, 29.4], [-8.92, 5.8, 29.44], [-7.97, 2.01, 29.39], [-6.78, 2.96, 28.02], [-8.92, 5.8, 27.36], [-11.39, 6.54, 25.95], [-8.84, 3.17, 25.95], [-6.78, 2.96, 25.95], [-10.12, 4.86, 25.95], [-8.95, 5.82, 24.56], [-6.75, 2.93, 23.89], [-9.25, 3.73, 22.49], [-11.01, 6.02, 22.49], [-8.92, 5.8, 22.51], [-7.96, 2.02, 22.5], [-6.77, 2.96, 21.13], [-9.03, 5.95, 20.49], [-2.34, 4.65, 32.73], [-11.21, 1.26, 32.74], [-9.16, 1.06, 32.94], [-1.06, 2.96, 32.75], [-11.3, 3.9, 31.52], [-9.16, 1.07, 30.8], [-11.62, 1.8, 29.4], [-1.94, 4.11, 29.4], [-11.3, 3.91, 29.44], [-10.35, 0.12, 29.39], [-9.16, 1.07, 28.02], [-11.3, 3.91, 27.36], [-2.34, 4.65, 25.95], [-11.23, 1.28, 25.95], [-9.16, 1.07, 25.95], [-1.07, 2.96, 25.95], [-11.32, 3.93, 24.53], [-9.16, 1.07, 23.9], [-11.58, 1.83, 22.5], [-1.94, 4.1, 22.46], [-11.31, 3.93, 22.43], [-10.37, 0.11, 22.45], [-9.17, 1.12, 21.13], [-11.39, 4.18, 20.31], [-4.72, 2.76, 32.73], [-4.07, 6.93, 32.74], [-2.02, 6.74, 32.94], [-3.45, 1.06, 32.75], [-2.25, 2.01, 31.52], [-2.02, 6.74, 30.8], [-4.48, 7.48, 29.4], [-4.32, 2.22, 29.4], [-2.26, 2.01, 29.44], [-3.21, 5.8, 29.39], [-2.02, 6.74, 28.02], [-2.26, 2.02, 27.36], [-4.72, 2.75, 25.95], [-4.08, 6.95, 25.95], [-2.02, 6.75, 25.95], [-3.45, 1.07, 25.95], [-2.26, 2.04, 24.57], [-1.99, 6.71, 23.88], [-4.44, 7.44, 22.67], [-4.3, 2.14, 22.48], [-2.23, 2.01, 22.58], [-3.21, 5.77, 22.44], [-2.04, 6.74, 21.01], [-2.07, 1.77, 20.63], [-7.11, 0.87, 32.73], [-6.45, 5.04, 32.74], [-4.4, 4.85, 32.94], [-7.73, 6.74, 32.75], [-4.63, 0.12, 31.52], [-4.4, 4.85, 30.8], [-6.86, 5.59, 29.4], [-6.7, 0.33, 29.4], [-4.64, 0.12, 29.44], [-5.59, 3.91, 29.39], [-4.4, 4.85, 28.02], [-4.64, 0.12, 27.36], [-7.1, 0.86, 25.95], [-6.46, 5.06, 25.95], [-4.4, 4.85, 25.95], [-7.73, 6.75, 25.95], [-4.65, 0.14, 24.58], [-4.37, 4.8, 23.89], [-6.86, 5.58, 22.6], [-6.69, 0.33, 22.5], [-4.62, 0.09, 22.56], [-5.55, 3.88, 22.45], [-4.48, 4.89, 21.05], [-6.2, 7.28, 20.58]], "largest_force_eV_per_A": 0.019}, "run_times": ["structure search with the learned potential PET-MAD and D3 (159 atoms): 176 s on 16 vCPUs (AMD EPYC).", "r²SCAN+rVV10 relaxation of a slab in our DFT code, 5 runs (63 to 159 atoms): 44 to 410 s each on 16 vCPUs (AMD EPYC, Intel Xeon).", "r²SCAN+rVV10 single point of a slab in our DFT code, 2 runs (159 atoms): 152 to 178 s each on 60 vCPUs (AMD EPYC, Intel Xeon).", "r²SCAN+rVV10 single point of a slab in our DFT code, 3 runs (63 to 96 atoms): 48 to 216 s each on 16 vCPUs (AMD EPYC, Intel Xeon)."]}